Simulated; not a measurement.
{"formula": "Zr3Al4C6", "space_group": "R-3m", "property": "lattice thermal conductivity", "of": {"temperature_K": 600}, "method": {"name": "the phonons' Boltzmann equation with three-phonon, four-phonon and isotope scattering but none by electrons, and wave-like tunnelling between branches, on forces from r²SCAN", "program": "The DFT code, phono3py 4.13 and FourPhonon 1.3, with our own scripts for the force constants", "known_error": "In our test on six metals, against the lattice's part in published calculations that have the electrons' scattering, three came within 15% and three were about 2 to 4 times too high, and four carbides and nitrides that we checked for their high values were 4 to 9 times too high."}, "notes": ["The crystal is taken as perfectly ordered, and any mixing of its elements on one kind of site, as in a solid solution, would usually lower the conductivity, and greatly if their masses differ widely.", "The conductivity is a mean over directions, for the perfect lattice as it is at 0 K, whether or not that survives to this temperature.", "The force constants were fitted to the forces in 88 randomly displaced supercells, without the long-range forces of Born charges, which need a gap.", "In r²SCAN the crystal has no gap, or one of under 0.1 eV. Heat that electrons carry, which is most of a good metal's, is left out, and so is their scattering of phonons. In our test, InAs, InSb and black phosphorus, whose calculated gaps are under 0.1 eV, came within 13% of their measured conductivities. Cu, TiC and θ-TaN came within 15% of the lattice's part in published calculations that have that scattering, but W was 4 times as high. Al was about 2 to 3.5 times as high as published even without it. TiN, HfN, TaC and NbC, which were checked for their high values, were 4 to 9 times as high as published lattice parts.", "The strongest bonds set the cubic forces' share, which says little of a loosely held atom.", "The carriers' medians are weighted by the heat that each mode carries, and that of the free path needn't be the product of the other two. These medians follow whichever modes still carry the heat, so more scattering can raise them.", "The carriers' speed along a direction is only its part that way, and the figures that name no direction are of the mean.", "Branches are counted from the lowest at each wavevector.", "The phonons' mesh has 675 wavevectors, and a listed mode's share of the heat is that of all its equivalent wavevectors together. The modes nearest Γ also stand for the longer waves that the mesh misses, so their shares, and those of the lowest frequencies, depend on the mesh.", "Tunnelling between branches is in the conductivity, and is left out of the shares of the heat and of the medians. Tunnelling isn't calculated again for any figure in grains, with one isotope or without four-phonon scattering.", "The grains' walls are taken to scatter every phonon.", "The heat capacity and the diffusivity too are the vibrations' alone.", "The supercells' electrons are smeared by 0.2 eV, which weakens any anomaly that comes from the Fermi surface.", "Wavevectors q are in the reciprocal axes of the conventional cell.", "The remaining notes are on the crystal's structure and ground state.", "A measured crystal that otherwise matches it is reported with a distortion to a lower symmetry, which the calculated one lacks."], "values": {"conductivity_W_per_m_K": 10, "conductivity_by_axis_W_per_m_K": {"a": 13, "b": 13, "c": 4.4}, "isotopically_pure_conductivity_W_per_m_K": 11, "conductivity_in_100_nm_grains_W_per_m_K": 8.2, "lattice_thermal_diffusivity_mm2_per_s": 3.4, "isochoric_heat_capacity_MJ_per_m3_K": 3.08, "heat_carriers": {"median_free_path_nm": 15, "median_speed_km_per_s": 3.6, "median_lifetime_ps": 4.0, "percent_of_heat_capacity_that_carries_half_the_heat": 3.1}, "heat_carriers_along_the_best_direction": {"median_speed_km_per_s": 2.9, "median_lifetime_ps": 3.7, "percent_of_heat_capacity_that_carries_half_the_heat": 2.6}, "heat_carriers_along_the_worst_direction": {"median_speed_km_per_s": 2.8, "median_lifetime_ps": 7.5, "percent_of_heat_capacity_that_carries_half_the_heat": 0.21}, "frequency_below_which_heat_is_carried_cm-1": {"50%": 158, "90%": 366}, "percent_of_heat_by_frequency_cm-1": {"0 to 50": 8, "50 to 100": 20, "100 to 150": 20, "150 to 200": 18, "200 to 250": 14, "250 to 300": 5, "300 to 350": 4, "350 to 400": 3, "400 to 450": 3, "over 450": 4}, "percent_of_heat_by_branch": {"1": 12, "2": 15, "3": 11, "4": 7, "5": 7, "6": 6, "7 to 39": 41}, "modes_that_carry_the_most_heat": [{"branch": 3, "at": "q = (1/15, 0, 0)", "equivalent_wavevectors": 6, "frequency_cm-1": 67, "speed_km_per_s": 8.1, "lifetime_ps": 16, "percent_of_heat": 4.6}, {"branch": 2, "at": "q = (1/15, 0, 0)", "equivalent_wavevectors": 6, "frequency_cm-1": 42, "speed_km_per_s": 5.4, "lifetime_ps": 26, "percent_of_heat": 3.2}, {"branch": 1, "at": "q = (1/15, 0, 0)", "equivalent_wavevectors": 6, "frequency_cm-1": 41, "speed_km_per_s": 5.2, "lifetime_ps": 22, "percent_of_heat": 2.6}, {"branch": 1, "at": "q = (1/15, 0, 1)", "equivalent_wavevectors": 6, "frequency_cm-1": 55, "speed_km_per_s": 4.8, "lifetime_ps": 25, "percent_of_heat": 2.1}, {"branch": 2, "at": "q = (1/15, 1/15, 0)", "equivalent_wavevectors": 6, "frequency_cm-1": 72, "speed_km_per_s": 5.1, "lifetime_ps": 16, "percent_of_heat": 1.4}, {"branch": 2, "at": "q = (1/15, 0, 1)", "equivalent_wavevectors": 6, "frequency_cm-1": 56, "speed_km_per_s": 5.2, "lifetime_ps": 14, "percent_of_heat": 1.4}, {"branch": 2, "at": "q = (0, 1/15, 1)", "equivalent_wavevectors": 6, "frequency_cm-1": 57, "speed_km_per_s": 5.3, "lifetime_ps": 13, "percent_of_heat": 1.3}, {"branch": 3, "at": "q = (0, 0, 1)", "equivalent_wavevectors": 2, "frequency_cm-1": 61, "speed_km_per_s": 8.4, "lifetime_ps": 13, "percent_of_heat": 1.3}], "heat_capacity_weighted_anharmonic_linewidth_percent_of_frequency": 1.6, "cubic_forces_at_classical_thermal_displacements_percent_of_harmonic": 17, "four_phonon_percent_of_heat_carrying_phonons_scattering": 7, "tunnelling_percent_of_conductivity": 4}, "structure": {"cell": {"a": 3.34, "c": 49.188}, "sites": [["Zr", "3a", 0, 0, 0], ["Zr", "6c", 0, 0, 0.3885], ["Al", "6c", 0, 0, 0.148], ["Al", "6c", 0, 0, 0.2314], ["C", "6c", 0, 0, 0.0837], ["C", "6c", 0, 0, 0.192], ["C", "6c", 0, 0, 0.3055]], "relaxed_in": "r²SCAN", "starting_structure": "a measured one from the Crystallography Open Database"}, "ground_state": {"method": "r²SCAN", "program": "dft", "energy_above_hull_meV_per_atom": 33, "magnetic_order": "none"}, "notes_on_the_results": {"notes": ["The conductivity would be 9% higher without four-phonon scattering, and 4% lower in the relaxation-time approximation.", "Our own correction for the longest sound waves, which phono3py's mesh samples poorly, gives 8% of the conductivity.", "A separate calculation of its harmonic spectrum, by frozen waves, found no imaginary mode at its own wavevectors.", "The remaining notes are on the crystal's structure and ground state.", "The crystal's relaxation began in space group R3m with 13 atoms in the primitive cell, and ended within 0.03 Å of the higher symmetry of space group R-3m."]}, "run_times": {"this_property": ["Drawing of randomly displaced supercells: 2 s on 4 vCPUs (AMD EPYC).", "r²SCAN single point, 92 runs: from 12 s (39 atoms, 48 k-points) to 2.1 min (65 atoms, 30 k-points) on 16 vCPUs, summing to 39 min.", "phono3py and FourPhonon, phonon Boltzmann transport with three-phonon scattering and randomly sampled four-phonon processes, after a fit of force constants to given forces (13 atoms, 675 three-phonon q-points): 5.4 min on 16 vCPUs (AMD EPYC).", "Together these used 12 vCPU-hours."]}}